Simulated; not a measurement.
{"formula": "Ti3SnH", "space_group": "Pm-3m", "property": "plasma frequency and Fermi velocity", "method": {"name": "r²SCAN", "program": "The DFT code and BoltzTraP2 26.3.1", "known_error": "In our tests on 28 metals, its plasma frequencies missed the measured ones by 13% in the median and were mostly too high, most of all in the magnets Fe and FeSn, at 1.7 and 2.6 times the measured."}, "notes": ["BoltzTraP2 interpolated the bands from 1024 irreducible k-points. The sums over the Fermi surface are at 300 K, without spin–orbit coupling, averaged over magnetic domains. The plasma frequency is Drude's, unscreened. All electrons are taken to have one mean free path λ, which isn't calculated. Correlations that make electrons heavier are left out.", "These are the figures of the magnetic order that is given, and can change much with that order."], "caution": "The crystal's structure or ground state is in some doubt; see the notes after the results.", "structure": {"cell": {"a": 4.167}, "sites": [["Ti", "3c", 0, 0.5, 0.5], ["Sn", "1a", 0, 0, 0], ["H", "1b", 0.5, 0.5, 0.5]], "relaxed_in": "r²SCAN", "starting_structure": "a calculated one from the Materials Project"}, "values": {"plasma_frequency_eV": 2.13, "rms_fermi_velocity_1e5_m_per_s": 1.65, "resistivity_times_mean_free_path_1e-16_ohm_m2": 20.3}, "ground_state": {"method": "r²SCAN", "program": "dft", "energy_above_hull_meV_per_atom": 0, "magnetic_order": "antiferromagnetic", "kind_of_order_is_decided_in_this_method": false}, "notes_on_the_results": {"notes": ["On their own k-mesh, these sums have 0.92 states per eV and atom at the Fermi level.", "The remaining notes are on the crystal's structure and ground state.", "The magnetic order is undecided, since the lowest states are too close to rank with confidence. DFT often gives a metal weak moments that the real one lacks, so this one's may not be real.", "In its magnetic order, a distortion strains the crystal by up to 0.4%, which is averaged out in the structure that is given."]}, "run_times": {"this_property": ["r²SCAN single point with band energies, 7 runs (10 atoms, 9×9×9 k-mesh, spin-polarised): from 12 s (bands at 65 k-points) to 34 s (bands at 1,024 k-points) on 16 vCPUs (AMD EPYC), summing to 2.4 min.", "BoltzTraP2, band interpolation and Boltzmann transport, 4 runs (10 atoms, 14 bands): from 7 s (65 irreducible k-points) to 12 s (1,024 irreducible k-points) on 4 vCPUs (AMD EPYC), summing to 34 s.", "Together these used 40 vCPU-minutes."]}}